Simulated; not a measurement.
{"material": "amorphous SiO₂/largely crystalline HfO₂ with an oxide layer of 50% Tb and 50% Ti", "family": "dipole layers between amorphous silica and largely crystalline hafnia", "design": {"dopant": "Tb", "codopant": "Ti", "share": 50}, "added_cations_1e14_per_cm2": {"Tb": 3.63, "Ti": 3.63}, "method": "Learned potentials made this structure. NEP89 quenched the two films, and PET-MAD relaxed them, and then, with every mass set to 25 u, melted the middle of the stack at 5000 K, held it at 3200 K for 4.5 ps, cooled it to 1400 K in 9 ps and then to 100 K, and relaxed it. r²SCAN in our DFT code at 500 eV (PAW, Γ point, dipole correction) then relaxed it for up to 12 steps, towards 0.12 eV/Å. Atoms tagged 0 stayed where the potentials put them, and those tagged 2 moved as one body. The undoped stacks' and crystalline oxides' values were calculated beforehand in our DFT code, with the same PAW files. A threshold shift is the vacuum step of a blank, which is the same stack with a layer of HfO₂, less this stack's. The learned potential is poor for open 4f shells, so it melted Y in place of Tb, and only the DFT relaxation tells the two apart. There Tb is trivalent, with its 4f electrons held in the core, so their levels are left out of the gap.", "check_against_measurements": "This method missed its check: for six elements, differences between mean shifts were 0.32 V off, where 0.25 was allowed and predicting no change gives 0.44. That supports a large change's direction, and not its size. The other quantities are unchecked. No measured shift was compared for Tb. Measured with Ti alone, in other stacks: about +0.25 V for 1 nm of its oxide (Maeng et al., Applied Physics Letters 96, 082905, 2010).", "limits": "There is no silicon channel, gate metal or fixed charge, and the layer was put at the interface by hand. The potentials have no explicit long-range electrostatics. PET-MAD's energies favour large dipoles more than r²SCAN's do, so it probably exaggerates differences between layers. The slab's free faces can set its gap. The melt's height is fixed by an assumed volume for each oxide, which the added thickness mostly repeats.", "note": "This is one small glass. Its step scatters from glass to glass by 0.6 to 1.2 V, depending on the layer, so only the mean of many is a prediction. A state's shares are as our DFT code divides it among the atoms, and another division would give other shares.", "caution": "Some of these results are doubtful; see the notes after them.", "zero_of_the_shifts": "The blank only adds HfO₂ to HfO₂, which should shift nothing, yet its vacuum step lies 0.26 ± 0.05 V from that of the stack with no layer, for an unknown cause. So the zero of these shifts is unsure by about that much, and those from the blank were mostly more negative than the measured ones. This layer's mean shift is negative from the blank and positive from the stack with no layer, so the calculation doesn't show which way it moves a threshold.", "threshold_shift_of_all_cells_V": {"mean": -0.234, "standard_error": 0.068, "cells": 128, "mean_from_the_stack_with_no_layer": 0.031}, "r2SCAN": {"vacuum_step_hafnia_less_silica_eV": -0.612, "slab_gap_eV": 2.124, "highest_filled_state_shares": {"Si": 0.0, "O": 0.93, "Hf": 0.01, "Ti": 0.0, "Tb": 0.06}, "lowest_empty_state_shares": {"Si": 0.0, "O": 0.22, "Hf": 0.02, "Ti": 0.75, "Tb": 0.0}, "threshold_shift_V": -1.229, "largest_force_left_eV_per_angstrom": 0.113, "dopants": {"Tb": {"effective_coordination_number": 4.96, "oxygen_bond_angstrom": 2.29, "share_of_its_oxygens_on_Si": 0.17, "share_of_its_oxygens_on_Hf": 0.67}, "Ti": {"effective_coordination_number": 4.87, "oxygen_bond_angstrom": 1.899, "share_of_its_oxygens_on_Si": 0.31, "share_of_its_oxygens_on_Hf": 0.31}}, "Si_O_Si_bridges": 45, "oxygens_on_one_Si": 6, "O_O_bonds": 0}, "structure_from_the_learned_potentials": {"cell_angstrom": [10.5, 10.5, 29.0], "elements": "Si O O O O Si Si O O O Si O Si O O Si Si O Si Si O O O O O O O Si O O Si O O O O O O O Si O Si Si O O Si O Si O O O O Si O O O O Si O O O Si O O Si O O Si O O Si Si Si O O O O Hf O O Hf Hf O O O O O Hf O O O O O Hf O O O Hf O O O O O O Hf O O Hf Hf Hf O O O O O Hf O O Hf Hf Hf O O Hf O O Hf O O O O Hf Hf O O Hf O Hf O Hf Hf O Hf Hf O O O O O Ti O O Ti Tb O O O O Ti Tb O O Ti O O Tb Tb", "tags": "1111101001001000110101010100110100111100100110101001001000011110010110111121112112111211121211222122111121221212211111122222212121221122221222221111111111111111111111", "positions_angstrom": [[9.169, 4.425, 11.406], [6.556, 9.531, 11.749], [1.97, 8.256, 11.113], [9.262, 9.682, 12.116], [7.862, 1.805, 15.812], [1.683, 9.349, 5.814], [9.12, 6.927, 9.49], [3.358, 4.165, 8.41], [4.925, 0.256, 5.572], [8.397, 8.247, 10.126], [9.61, 0.079, 5.999], [5.833, 0.377, 8.039], [3.693, 2.472, 11.642], [0.012, 7.313, 8.691], [5.95, 8.423, 5.242], [5.747, 9.278, 8.308], [8.162, 2.013, 9.872], [2.395, 3.377, 12.005], [7.364, 8.308, 6.086], [6.622, 3.118, 11.866], [2.105, 6.207, 7.658], [0.072, 4.44, 12.28], [8.967, 1.576, 5.82], [9.31, 5.857, 10.676], [4.511, 8.769, 7.363], [5.464, 8.659, 9.724], [7.072, 8.589, 7.67], [4.584, 9.181, 5.769], [8.234, 0.423, 10.172], [3.731, 1.386, 12.914], [1.116, 0.447, 8.119], [4.439, 7.762, 12.002], [8.209, 4.13, 6.511], [3.106, 8.949, 5.091], [5.88, 0.766, 14.736], [8.922, 3.151, 18.159], [9.275, 3.017, 10.55], [6.731, 2.586, 10.339], [8.014, 2.541, 6.743], [8.266, 6.064, 8.411], [10.459, 10.191, 13.073], [0.682, 6.831, 7.286], [0.907, 7.991, 6.208], [1.245, 0.122, 12.136], [5.067, 9.064, 11.222], [1.533, 2.036, 8.104], [8.09, 9.561, 11.037], [8.243, 2.182, 8.314], [1.485, 4.948, 10.003], [2.145, 10.183, 7.126], [6.48, 2.259, 6.335], [2.115, 9.873, 10.978], [10.131, 0.107, 7.556], [10.202, 5.732, 6.63], [4.113, 1.692, 16.134], [7.892, 6.78, 5.917], [8.597, 5.654, 6.861], [3.987, 2.076, 7.144], [8.492, 9.428, 5.679], [6.887, 9.99, 16.721], [1.539, 4.667, 11.604], [3.553, 6.438, 9.955], [7.674, 4.371, 12.089], [5.31, 1.259, 6.776], [0.48, 10.253, 5.12], [3.502, 2.149, 9.991], [3.064, 2.584, 8.342], [1.43, 10.366, 9.597], [5.031, 3.392, 11.977], [2.675, 5.5, 8.977], [3.073, 7.095, 11.381], [1.405, 8.941, 15.262], [7.149, 2.735, 19.952], [0.313, 6.14, 17.162], [1.963, 9.302, 22.095], [2.192, 4.818, 18.49], [7.056, 9.361, 18.686], [7.232, 1.944, 12.8], [8.961, 9.302, 22.094], [3.704, 9.287, 18.84], [2.086, 6.512, 19.686], [3.713, 8.976, 23.908], [3.77, 5.488, 20.334], [1.719, 2.409, 17.729], [0.177, 0.214, 20.24], [1.958, 1.33, 21.894], [0.204, 4.366, 18.11], [0.104, 5.452, 20.08], [2.784, 7.606, 18.035], [5.462, 4.051, 22.094], [7.15, 7.869, 20.058], [8.963, 4.054, 22.097], [5.38, 6.697, 19.82], [5.79, 2.821, 17.698], [3.712, 1.284, 23.848], [0.211, 6.536, 23.858], [3.714, 10.415, 22.377], [0.215, 3.714, 16.108], [7.212, 6.534, 23.853], [1.963, 4.054, 22.092], [0.362, 7.911, 19.749], [7.242, 0.2, 20.164], [3.716, 2.671, 19.461], [5.412, 1.659, 19.828], [0.215, 3.724, 23.907], [6.486, 7.384, 15.718], [5.462, 7.83, 23.484], [0.211, 10.417, 22.378], [7.137, 4.264, 18.551], [7.211, 3.725, 23.909], [0.297, 2.756, 19.868], [0.211, 8.978, 23.907], [8.96, 1.331, 21.897], [3.722, 8.008, 20.312], [3.442, 3.48, 17.495], [5.453, 5.463, 18.136], [3.732, 0.259, 20.31], [9.061, 1.745, 19.758], [8.994, 6.851, 19.762], [8.961, 7.831, 23.484], [8.963, 6.582, 21.9], [3.713, 6.534, 23.856], [5.461, 2.579, 23.483], [5.46, 1.33, 21.897], [0.212, 1.284, 23.85], [1.914, 1.537, 19.682], [7.21, 8.976, 23.908], [2.0, 10.357, 18.41], [5.46, 6.578, 21.9], [8.819, 8.412, 18.272], [8.962, 2.579, 23.483], [1.961, 7.832, 23.487], [5.371, 8.208, 18.244], [7.148, 5.372, 20.257], [0.212, 5.169, 22.384], [5.463, 9.301, 22.092], [3.713, 5.168, 22.382], [7.213, 1.283, 23.854], [0.153, 9.466, 18.513], [7.212, 5.166, 22.382], [1.961, 6.582, 21.903], [1.962, 2.579, 23.48], [7.213, 10.417, 22.38], [3.712, 3.725, 23.907], [2.322, 5.958, 12.295], [9.829, 0.882, 14.056], [7.791, 9.587, 14.25], [0.469, 8.93, 13.923], [5.988, 1.279, 16.584], [3.766, 10.068, 11.078], [9.347, 0.549, 18.113], [6.32, 9.08, 15.186], [10.119, 1.716, 16.288], [0.304, 9.076, 16.485], [8.498, 5.73, 18.094], [2.186, 10.408, 15.142], [4.489, 9.262, 14.936], [3.853, 0.558, 14.613], [8.982, 7.14, 16.256], [5.305, 0.322, 18.304], [9.799, 6.343, 14.613], [7.784, 0.932, 14.194], [3.395, 4.863, 16.047], [2.288, 7.586, 15.304], [1.1, 5.555, 15.153], [4.225, 6.842, 16.449]]}, "structure_after_r2SCAN": {"cell_angstrom": [10.5, 10.5, 29.0], "elements": "Si O O O O Si Si O O O Si O Si O O Si Si O Si Si O O O O O O O Si O O Si O O O O O O O Si O Si Si O O Si O Si O O O O Si O O O O Si O O O Si O O Si O O Si O O Si Si Si O O O O Hf O O Hf Hf O O O O O Hf O O O O O Hf O O O Hf O O O O O O Hf O O Hf Hf Hf O O O O O Hf O O Hf Hf Hf O O Hf O O Hf O O O O Hf Hf O O Hf O Hf O Hf Hf O Hf Hf O O O O O Ti O O Ti Tb O O O O Ti Tb O O Ti O O Tb Tb", "tags": "1111101001001000110101010100110100111100100110101001001000011110010110111121112112111211121211222122111121221212211111122222212121221122221222221111111111111111111111", "positions_angstrom": [[9.135, 4.464, 11.395], [6.551, 9.483, 11.775], [1.953, 8.279, 11.139], [9.304, 9.837, 11.985], [7.89, 2.058, 15.603], [1.683, 9.349, 5.814], [9.113, 6.951, 9.483], [3.358, 4.165, 8.41], [4.925, 0.256, 5.572], [8.398, 8.273, 10.119], [9.61, 0.079, 5.999], [5.833, 0.377, 8.039], [3.699, 2.532, 11.585], [0.012, 7.313, 8.691], [5.95, 8.423, 5.242], [5.747, 9.278, 8.308], [8.068, 2.058, 9.866], [2.366, 3.378, 11.952], [7.364, 8.308, 6.086], [6.562, 3.252, 11.761], [2.105, 6.207, 7.658], [0.045, 4.433, 12.256], [8.967, 1.576, 5.82], [9.328, 5.887, 10.667], [4.511, 8.769, 7.363], [5.491, 8.651, 9.725], [7.072, 8.589, 7.67], [4.584, 9.181, 5.769], [8.032, 0.462, 10.142], [3.811, 1.429, 12.8], [1.116, 0.447, 8.119], [4.421, 7.75, 11.996], [8.209, 4.13, 6.511], [3.106, 8.949, 5.091], [5.95, 0.9, 14.578], [9.017, 3.403, 17.91], [9.201, 3.031, 10.568], [6.653, 2.754, 10.219], [8.014, 2.541, 6.743], [8.266, 6.064, 8.411], [10.469, 10.363, 12.97], [0.682, 6.831, 7.286], [0.907, 7.991, 6.208], [1.294, 0.23, 12.068], [5.068, 9.045, 11.219], [1.533, 2.036, 8.104], [8.058, 9.595, 11.015], [8.243, 2.182, 8.314], [1.463, 4.958, 9.977], [2.145, 10.183, 7.126], [6.48, 2.259, 6.335], [2.131, 9.892, 10.96], [10.131, 0.107, 7.556], [10.202, 5.732, 6.63], [4.183, 1.89, 15.95], [7.892, 6.78, 5.917], [8.597, 5.654, 6.861], [3.987, 2.076, 7.144], [8.492, 9.428, 5.679], [7.008, 10.247, 16.562], [1.502, 4.661, 11.571], [3.53, 6.448, 9.961], [7.626, 4.479, 12.042], [5.31, 1.259, 6.776], [0.48, 10.253, 5.12], [3.513, 2.149, 9.959], [3.064, 2.584, 8.342], [1.438, 10.337, 9.572], [4.979, 3.537, 11.909], [2.675, 5.5, 8.977], [3.044, 7.107, 11.384], [1.451, 9.126, 15.121], [7.231, 3.058, 19.727], [0.428, 6.41, 16.901], [2.048, 9.625, 21.885], [2.262, 5.103, 18.276], [7.168, 9.643, 18.525], [7.209, 2.022, 12.595], [9.047, 9.625, 21.884], [3.797, 9.58, 18.645], [2.165, 6.805, 19.477], [3.799, 9.299, 23.698], [3.858, 5.793, 20.116], [1.801, 2.678, 17.518], [0.257, 0.523, 20.043], [2.044, 1.653, 21.684], [0.272, 4.666, 17.883], [0.183, 5.747, 19.86], [2.873, 7.888, 17.838], [5.548, 4.374, 21.884], [7.228, 8.171, 19.885], [9.048, 4.377, 21.887], [5.462, 6.994, 19.609], [5.887, 3.111, 17.439], [3.797, 1.606, 23.638], [0.296, 6.858, 23.648], [3.799, 10.738, 22.167], [0.303, 3.979, 15.901], [7.298, 6.857, 23.643], [2.049, 4.377, 21.882], [0.461, 8.191, 19.569], [7.321, 0.522, 19.969], [3.811, 2.968, 19.24], [5.506, 1.965, 19.638], [0.3, 4.047, 23.697], [6.642, 7.601, 15.598], [5.547, 8.153, 23.274], [0.297, 10.74, 22.168], [7.224, 4.564, 18.32], [7.296, 4.047, 23.699], [0.381, 3.052, 19.65], [0.297, 9.301, 23.697], [9.045, 1.653, 21.687], [3.802, 8.319, 20.111], [3.503, 3.772, 17.299], [5.538, 5.743, 17.933], [3.827, 0.571, 20.093], [9.144, 2.042, 19.558], [9.068, 7.124, 19.562], [9.047, 8.153, 23.274], [9.049, 6.904, 21.69], [3.799, 6.857, 23.646], [5.547, 2.902, 23.273], [5.545, 1.652, 21.687], [0.297, 1.607, 23.64], [2.006, 1.835, 19.469], [7.296, 9.298, 23.698], [2.077, 10.632, 18.225], [5.545, 6.9, 21.69], [8.915, 8.678, 18.12], [9.048, 2.902, 23.273], [2.047, 8.154, 23.278], [5.464, 8.503, 18.058], [7.258, 5.678, 20.028], [0.298, 5.492, 22.175], [5.549, 9.624, 21.882], [3.798, 5.491, 22.172], [7.298, 1.606, 23.644], [0.235, 9.745, 18.362], [7.298, 5.489, 22.172], [2.046, 6.904, 21.693], [2.048, 2.902, 23.27], [7.299, 10.74, 22.17], [3.797, 4.048, 23.698], [2.281, 5.957, 12.283], [9.867, 1.099, 13.891], [7.929, 9.76, 14.154], [0.431, 9.106, 13.847], [6.051, 1.532, 16.416], [3.78, 10.051, 11.041], [9.394, 0.799, 17.94], [6.435, 9.281, 15.083], [10.13, 2.005, 16.13], [0.384, 9.268, 16.356], [8.625, 5.993, 17.875], [2.255, 10.56, 14.993], [4.563, 9.386, 14.926], [3.933, 0.68, 14.521], [9.107, 7.445, 16.014], [5.413, 0.624, 18.102], [9.83, 6.516, 14.359], [7.826, 1.104, 14.038], [3.484, 5.113, 15.836], [2.336, 7.78, 15.081], [1.172, 5.756, 14.88], [4.288, 7.125, 16.238]]}, "notes_on_the_results": {"known_limit": "Where our DFT code holds a lanthanide's 4f shell in the core, it uses pslibrary's PAW files with an added f projector. That projector was set by agreement with VASP, so a repeat in VASP isn't wholly independent. "}, "run_times": ["melt and quench of 2 cells with the learned potential PET-MAD, 64 runs (166 atoms): 2,041 to 7,983 s each on 4 vCPUs (AMD EPYC, Intel Xeon).", "r²SCAN relaxation in our DFT code, 128 runs (166 atoms): 125 to 1,268 s each on 16 vCPUs (AMD EPYC, Intel Xeon).", "HSE06 single point in our DFT code, 4 runs (166 atoms): 578 to 921 s each on 16 vCPUs (AMD EPYC, Intel Xeon)."]}